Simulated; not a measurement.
{"formula": "ZrRhPdZn", "space_group": "I-4m2", "property": "plasma frequency and Fermi velocity", "method": {"name": "r²SCAN", "program": "The DFT code and BoltzTraP2 26.3.1", "known_error": "In our tests on 28 metals, its plasma frequencies missed the measured ones by 13% in the median and were mostly too high, most of all in the magnets Fe and FeSn, at 1.7 and 2.6 times the measured."}, "notes": ["BoltzTraP2 interpolated the bands from 301 irreducible k-points. The sums over the Fermi surface are at 300 K, without spin–orbit coupling. The plasma frequency is Drude's, unscreened. All electrons are taken to have one mean free path λ, which isn't calculated. Correlations that make electrons heavier are left out."], "structure": {"cell": {"a": 4.162, "c": 7.249}, "sites": [["Zr", "2a", 0, 0, 0], ["Rh", "2c", 0, 0.5, 0.25], ["Pd", "2d", 0, 0.5, 0.75], ["Zn", "2b", 0, 0, 0.5]], "relaxed_in": "r²SCAN", "starting_structure": "a calculated one from the Alexandria database"}, "values": {"plasma_frequency_eV": 4.74, "rms_fermi_velocity_1e5_m_per_s": 6.48, "resistivity_times_mean_free_path_1e-16_ohm_m2": 14.5, "lowest_plasma_frequency_eV": 2.84, "highest_plasma_frequency_eV": 7.15, "resistivity_times_mean_free_path_along_best_axis_1e-16_ohm_m2": 6.27, "resistivity_times_mean_free_path_along_worst_axis_1e-16_ohm_m2": 41.8}, "ground_state": {"method": "r²SCAN", "program": "dft", "energy_above_hull_meV_per_atom": 15, "magnetic_order": "none"}, "notes_on_the_results": {"notes": ["The plasma frequency is 2.84 eV in the ab plane and 7.15 along c, with a root mean square of 4.74. On their own k-mesh, these sums have 0.32 states per eV and atom at the Fermi level.", "The resistivity times λ is 41.8 × 10⁻¹⁶ Ω m² in the ab plane and 6.27 along c, with a harmonic mean of 14.5."]}, "run_times": {"this_property": ["r²SCAN single point with band energies, 3 runs (4 atoms, 800 k-points): from 12 s (bands at 114 k-points) to 22 s (bands at 320 k-points) on 4 vCPUs (AMD EPYC), summing to 51 s.", "BoltzTraP2, band interpolation and Boltzmann transport, 2 runs (4 atoms, 4 bands): 8 s (301 irreducible k-points) and 9 s (114 irreducible k-points) on 4 vCPUs (AMD EPYC).", "Together these used 4.5 vCPU-minutes."]}}